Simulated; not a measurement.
{"formula": "Nb12VSn3", "space_group": "Pmmm", "property": "Bader charges", "method": {"name": "r²SCAN, with Bader's analysis of the density", "program": "our DFT code", "known_error": "In our tests on over 100 crystals, our DFT code's and VASP's mean charges of an element differed by 0.01 e in the median, and by about 0.3 e at most, in perchlorates, where our DFT code's match a calculation with all the electrons."}, "notes": ["Sites are numbered by element in the order of the structure's list, and are given only where an element's atoms differ by 0.05 e or more.", "A Bader charge is not an oxidation state: in a salt it's usually smaller, and in an alloy it also counts how the atoms share the space.", "Our own script averages the atoms' charges, and gives any maximum of the density on a bond between two like atoms of a non-metal or metalloid to those atoms.", "Electrons between the atoms, as in an electride, count as an atom's unless the density has a maximum there.", "The values leave out spin–orbit coupling.", "The remaining notes are on the crystal's structure and ground state.", "r²SCAN can give a metal moments that are too large, or that the real one lacks, and can choose the wrong order."], "structure": {"cell": {"a": 5.261, "b": 5.28, "c": 10.53}, "sites": [["Nb", "2i", 0.2605, 0, 0], ["Nb", "2j", 0.2486, 0, 0.5], ["Nb", "2r", 0, 0.5, 0.1178], ["Nb", "2r", 0, 0.5, 0.3717], ["Nb", "4v", 0.5, 0.258, 0.2421], ["V", "1f", 0.5, 0.5, 0], ["Sn", "1h", 0.5, 0.5, 0.5], ["Sn", "2q", 0, 0, 0.2495]], "relaxed_in": "r²SCAN", "starting_structure": "a calculated one from the Alexandria database"}, "values": {"mean_charges_e": {"Nb": 0.24, "V": 0.2, "Sn": -1.02}, "charges_of_unlike_sites_e": {"Nb1": 0.16, "Nb2": 0.34, "Nb3": 0.16, "Nb4": 0.33, "Nb5": 0.21, "Sn1": -0.96, "Sn2": -1.05}, "mean_basin_volumes_Å3": {"Nb": 17.6, "V": 14.0, "Sn": 22.4}}, "ground_state": {"method": "r²SCAN", "program": "our DFT code", "energy_above_hull_meV_per_atom": 0, "magnetic_order": "ferrimagnetic"}, "run_times": {"this_property": ["Our DFT code, r²SCAN single point with Bader charges (16 atoms, 320 k-points, spin-polarised): 1.9 min on 16 vCPUs (AMD EPYC)."]}}